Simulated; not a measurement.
{"formula": "NiV2O6", "space_group": "Pbcn", "property": "magnetic ground state among collinear orders", "method": {"name": "r²SCAN+U (U = 2.4 eV on Ni and 1 eV on V)", "program": "dft", "known_error": "On oxides and halides with a U in our tests, it told rightly whether a magnet has a net moment or is an antiferromagnet in 158 of 184, missed measured ordered moments by 0.3 μB on average, and gave an order to 10 of 11 that really have none."}, "notes": ["The moments are spins alone, and a site's is that within a sphere whose radius is about 0.4 of its atom's shortest bond.", "A label such as O1 counts that element's sites, in the structure's order.", "In our tests on oxides of divalent Mn or Ni, the gap in r²SCAN with a U was mostly too narrow, by up to 1.8 eV."], "caution": "Some of these results are doubtful; see the notes after them.", "values": {"magnetic_order": "ferromagnetic", "kind_of_order_is_decided_in_this_method": false, "net_moment_μB_per_formula_unit": 2.0, "magnetisation_T": 0.26, "site_moments_μB": {"Ni": 1.67, "V": 0.06, "O1": 0.03}, "list_of_orders": [{"order": "parallel spins", "energy_meV_per_magnetic_atom": 0}, {"order": "spins opposed in none of the Ni–Ni pairs at 2.99 Å, none at 4.44 Å, half at 7.17 Å and half at 7.24 Å", "energy_meV_per_magnetic_atom": 0.1}, {"order": "spins opposed in none of the Ni–Ni pairs at 2.99 Å, none at 4.44 Å, all at 7.17 Å and all at 7.24 Å", "energy_meV_per_magnetic_atom": 0.1}, {"order": "spins opposed in none of the Ni–Ni pairs at 2.99 Å, all at 4.44 Å, half at 7.17 Å and half at 7.24 Å", "energy_meV_per_magnetic_atom": 0.3}, {"order": "spins opposed in all of the Ni–Ni pairs at 2.99 Å, all at 4.44 Å, none at 7.17 Å and all at 7.24 Å", "energy_meV_per_magnetic_atom": 2.7}]}, "structure": {"cell": {"a": 13.379, "b": 5.531, "c": 4.788}, "sites": [["Ni", "4c", 0, 0.1625, 0.25], ["V", "8d", 0.1618, 0.3191, 0.7443], ["O", "8d", 0.0829, 0.1254, 0.9003], ["O", "8d", 0.0966, 0.3945, 0.4389], ["O", "8d", 0.2463, 0.3668, 0.0913]], "relaxed_in": "r²SCAN+U (U = 2.4 eV on Ni and 1 eV on V)", "starting_structure": "a calculated one from the Materials Cloud three-dimensional crystals database, as copied in the data set Massive Atomic Diversity"}, "ground_state": {"method": "r²SCAN+U", "program": "dft", "energy_above_hull_meV_per_atom": 7}, "notes_on_the_results": {"notes": ["By their coarse meshes of k-points, the list's energies can be several meV off.", "The crystal lies 7 meV per atom above another structure of this formula, a measured one (COD 2002496) in space group P-1.", "The magnetic order is undecided, since the lowest states are too close to rank with confidence. One of them has opposed spins and no net moment, and the values are for another.", "This is the lowest state found from 14 collinear starts. The list's distances and energies, per Ni, are from rougher runs with fewer k-points, on the structure relaxed from parallel spins. With the full k-points, and relaxed only where that promised a gain, the best other state of short period lies 0.2 meV per Ni higher. An order that turns over less often, as with two layers up and two down, lies closer to parallel spins, at +0.1 meV per Ni with the full k-points, but isn't counted as the best other state. In the rougher runs, an opposed order at +1.3 meV per Ni has a gap in r²SCAN+U that is 0.17 eV wider than parallel spins'. The list leaves out further states, from +1.3 up."]}}